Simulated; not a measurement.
{"formula": "CaCo2P2", "space_group": "P-3m1", "property": "plasma frequency and Fermi velocity", "method": {"name": "r²SCAN", "program": "The DFT code and BoltzTraP2 26.3.1", "known_error": "In our tests on 28 metals, its plasma frequencies missed the measured ones by 13% in the median and were mostly too high, most of all in the magnets Fe and FeSn, at 1.7 and 2.6 times the measured."}, "notes": ["BoltzTraP2 interpolated the bands from 832 irreducible k-points. The sums over the Fermi surface are at 300 K, without spin–orbit coupling. The plasma frequency is Drude's, unscreened. All electrons are taken to have one mean free path λ, which isn't calculated. Correlations that make electrons heavier are left out.", "The remaining notes are on the crystal's structure and ground state.", "r²SCAN puts the magnetic metals Cr, Fe and Co too low in energy beside many of their compounds, so one that has been made can seem unstable, most of all where that element is among its competing phases."], "caution": "The crystal's structure or ground state is in some doubt; see the notes after the results.", "structure": {"cell": {"a": 3.694, "c": 6.59}, "sites": [["Ca", "1a", 0, 0, 0], ["Co", "2d", "1/3", "2/3", 0.3748], ["P", "2d", "1/3", "2/3", 0.7031]], "relaxed_in": "r²SCAN", "starting_structure": "a calculated one from the Open Quantum Materials Database"}, "values": {"plasma_frequency_eV": 4.46, "rms_fermi_velocity_1e5_m_per_s": 4.12, "resistivity_times_mean_free_path_1e-16_ohm_m2": 10.9, "lowest_plasma_frequency_eV": 2.56, "highest_plasma_frequency_eV": 5.15, "resistivity_times_mean_free_path_along_best_axis_1e-16_ohm_m2": 8.5, "resistivity_times_mean_free_path_along_worst_axis_1e-16_ohm_m2": 25.1}, "ground_state": {"method": "r²SCAN", "program": "dft", "energy_above_hull_meV_per_atom": 95, "magnetic_order": "none"}, "notes_on_the_results": {"notes": ["The plasma frequency is 5.15 eV in the ab plane and 2.56 along c, with a root mean square of 4.46. On their own k-mesh, these sums have 0.70 states per eV and atom at the Fermi level.", "The resistivity times λ is 8.50 × 10⁻¹⁶ Ω m² in the ab plane and 25.1 along c, with a harmonic mean of 10.9.", "The remaining notes are on the crystal's structure and ground state.", "The crystal lies 95 meV per atom above another structure of this formula, one from the Materials Project in space group I4/mmm."]}, "run_times": {"this_property": ["r²SCAN single point with band energies, 4 runs (5 atoms, 648 k-points): from 16 s (bands at 119 k-points) to 41 s (bands at 320 k-points) on 4 vCPUs (Intel Xeon), summing to 99 s.", "r²SCAN single point with band energies (5 atoms, 648 k-points, bands at 832 k-points): 12 s on 16 vCPUs (Intel Xeon).", "BoltzTraP2, band interpolation and Boltzmann transport, 3 runs (5 atoms, 4 bands): from 6 s (303 irreducible k-points) to 10 s (832 irreducible k-points) on 4 vCPUs (AMD EPYC), summing to 23 s.", "Together these used 11 vCPU-minutes."]}}